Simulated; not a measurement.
{"reaction": "SnH3(NEt2) → SnH2(NEt2) + H", "what": "Loss of H from (diethylamido)trihydridotin as a radical, in the gas", "ligands": {"NEt2": "diethylamido"}, "about": "Each species is calculated as one uncharged molecule in vacuum, in its lowest form found, whatever its form in a real solid, liquid or vapour. Molecules are chosen to fill series, and some have never been made.", "series": ["Loss of H from MH3(NEt2) as a radical, in the gas", "Loss of X from Sn(NEt2)X3 as a radical, in the gas", "Loss of H from SnH3Z as a radical, in the gas"], "method": {"program": "The DFT code, in Gaussian basis sets, with all electrons and scalar relativity (X2C).", "structures": "Shapes, conformers and spins were searched with the learned potential OrbMol-v2. The lowest few of each spin were then relaxed in PBE0-D3(BJ), which also gave the harmonic vibrations. That used x2c-TZVPPall on C and H, and the energies' basis on other atoms.", "energies": "Single points on those structures, each with a search for lower electronic states, in x2c-TZVPPall (quadruple zeta from K on) with added diffuse functions, and with no counterpoise correction. Open shells are unrestricted, and so is a singlet where that lowers it. Each species has the spin that is lowest in ωB97M-V, which is the main method. ωB97M(2) is a double hybrid.", "CCSD(T)": "On restricted Hartree–Fock orbitals, in x2c-TZVPPall, plus MP2's change on going to x2c-QZVPPall with added diffuse functions. Hf to Hg instead have cc-pwCVTZ-PP and cc-pwCVQZ-PP, with core potentials. The valence is correlated, with any shells just under it, and the rest is frozen. It isn't extrapolated to a complete basis.", "thermal_terms": "An ideal gas at 1 bar, of rigid rotors with PBE0-D3(BJ)'s unscaled harmonic vibrations. The entropy of modes under about 100 cm⁻¹ is damped by Grimme's formula. Only one conformer counts, so entropies and free energies of floppy molecules are rough. All the methods share these terms, and the spin–orbit shift.", "charges_and_bond_orders": "Intrinsic charges and spin populations come from the DFT code's own form of intrinsic atomic orbitals, and bond orders are Wiberg–Mayer indices in similar orbitals.", "spin_orbit_coupling": "Its shift is that of self-consistent two-component PBE0, in a triple-zeta basis with spin–orbit core potentials on heavy atoms. A light degenerate radical has its first-order lowering instead, and a free F, Cl or Br atom has its hydride's shift plus that lowering (an atom's from the DFT code's built-in PBE atom)."}, "check_against_measurements": "On 36 measured main-group bond enthalpies (nearly all to H, halogens or alkyls, and none of them to Ga or In), ωB97M-V is off by a mean of 10 kJ/mol (3.1%), and passes the marks that were set beforehand. Its changes between like molecules are 18% off, and 40 of the 40 clear ones have the right sign. The other methods' mean errors are PBE0-D3(BJ) 4.7% on 39, r²SCAN-D4 5.4% on 39, ωB97M(2) 3.3%, CCSD(T) 3.3% on 38. Cases that the two ωB97M functionals were probably fitted to don't count for those.", "check_of_the_search": "Of 139 random reactions that were searched again, with 2.5 times the effort and other random starts, 0 of 263 species and 2 of 32 saddles came out over 4 kJ/mol lower. The largest fall in a barrier was 41 kJ/mol (13%). The reaction enthalpies moved by a mean of 0.1 kJ/mol (0.04%). That leaves out 1 whose repeat hadn't ended.", "products_less_reactants": {"enthalpy_at_298_K_kJ_per_mol": {"ωB97M-V": 299.1, "PBE0-D3(BJ)": 281.8, "r²SCAN-D4": 277.1, "ωB97M(2)": 300.8, "CCSD(T)": 301.0}, "agreement": "The 5 values agree on its sign. They span 24 kJ/mol, or 8% of ωB97M-V's.", "its_parts_kJ_per_mol": {"ωB97M-V electronic energy": 314.6, "spin–orbit shift": -0.2, "PBE0-D3(BJ) zero-point energy": -20.6, "heating to 298 K": 5.2}, "PBE0-D3(BJ)_entropy_at_298_K_J_per_mol_K": 115, "ωB97M-V_Gibbs_energy_at_1_bar_kJ_per_mol": {"298 K": 265, "500 K": 241, "700 K": 216}, "D3(BJ)_dispersion's_part_of_PBE0's_value_kJ_per_mol": 1.7}, "the_broken_bond_in_PBE0-D3(BJ)": {"ligand": "H", "distances_Å": {"Sn–H": 1.719}, "bond_order": 0.91, "relaxed_force_constant_N_per_m": 208, "ligand's_intrinsic_charge_e": -0.16, "ligand's_Bader_charge_e": -0.36, "electronic_energy_to_part_the_unrelaxed_fragments_kJ_per_mol": 304, "their_relaxation_afterwards_kJ_per_mol": {"the rest": -7, "the ligand": 0}}, "ceilings_on_the_rate": {"method": "A rough ceiling, as no path was searched: the equilibrium constant, times the rate at which the two products would rejoin if every collision of hard spheres 5 Å across did so, and at most kT/h. A barrier to rejoining, a change of spin or the need to line up makes the real rate lower, perhaps by powers of ten. It's the forward rate alone, in the high-pressure limit, so a small molecule at a reactor's pressure can be far slower, and a surface far faster. The rates aren't checked against measurements, and an error of 10 kJ/mol changes one 8-fold at 300 °C. The methods share their entropies, whose error can be tenfold too, and isn't in the spread.", "200 °C": {"log10_of_the_rate_per_s": {"ωB97M-V": -16.4, "PBE0-D3(BJ)": -14.5, "r²SCAN-D4": -13.9, "ωB97M(2)": -16.6, "CCSD(T)": -16.6}, "spread_across_methods_in_powers_of_ten": 2.6, "in_ωB97M-V": {"set_by": "the products' parting", "ΔH_kJ_per_mol": 301, "log10_of_the_prefactor_of_exp(−ΔH/RT)_per_s": 16.9}}, "300 °C": {"log10_of_the_rate_per_s": {"ωB97M-V": -10.6, "PBE0-D3(BJ)": -9.0, "r²SCAN-D4": -8.6, "ωB97M(2)": -10.7, "CCSD(T)": -10.8}, "spread_across_methods_in_powers_of_ten": 2.2, "in_ωB97M-V": {"set_by": "the products' parting", "ΔH_kJ_per_mol": 302, "log10_of_the_prefactor_of_exp(−ΔH/RT)_per_s": 16.9}}, "400 °C": {"log10_of_the_rate_per_s": {"ωB97M-V": -6.5, "PBE0-D3(BJ)": -5.2, "r²SCAN-D4": -4.8, "ωB97M(2)": -6.7, "CCSD(T)": -6.7}, "spread_across_methods_in_powers_of_ten": 1.9, "in_ωB97M-V": {"set_by": "the products' parting", "ΔH_kJ_per_mol": 302, "log10_of_the_prefactor_of_exp(−ΔH/RT)_per_s": 16.9}}}, "species": [{"species": "SnH3(NEt2)", "name": "(diethylamido)trihydridotin", "formula": "C4H13NSn", "spin": "singlet", "starts_relaxed": {"by the learned potential": 32, "by DFT, until clearly higher": 3}, "in_PBE0-D3(BJ)": {"bonds_to_the_centre": [{"ligand": "H", "count": 2, "distances_Å": {"Sn–H": 1.707}, "bond_order": 0.94, "relaxed_force_constant_N_per_m": 219, "ligand's_intrinsic_charge_e": -0.14}, {"ligand": "H", "count": 1, "distances_Å": {"Sn–H": 1.719}, "bond_order": 0.91, "relaxed_force_constant_N_per_m": 208, "ligand's_intrinsic_charge_e": -0.16}, {"ligand": "NEt2", "count": 1, "distances_Å": {"Sn–N": 2.038}, "bond_order": 0.82, "relaxed_force_constant_N_per_m": 257, "ligand's_intrinsic_charge_e": -0.35}], "angles_degrees": {"H–Sn–H": [109, 111], "H–Sn–N": [105, 109, 112]}, "centre's_charge_e": {"intrinsic": 0.79, "Bader": 1.59}, "dipole_moment_D": 0.52, "highest_filled_level_eV": -5.99, "orbital_gap_eV": 5.71, "zero_point_energy_kJ_per_mol": 416.1, "entropy_at_298_K_J_per_mol_K": 409, "strongest_harmonic_infrared_bands_[cm⁻¹,km/mol]": [[690, 210], [1892, 167], [1945, 278], [2997, 99], [3108, 80]], "atoms_Å": "Sn 0.000 0.000 0.000; H -1.240 0.345 -1.122; H 1.429 0.836 -0.462; H -0.469 0.422 1.587; C 1.997 -2.325 1.902; C 0.591 -2.576 1.370; N 0.291 -2.017 0.067; C 1.018 -2.644 -1.016; C 0.482 -2.252 -2.377; H 2.759 -2.732 1.235; H 2.188 -1.254 2.014; H 2.130 -2.790 2.881; H -0.136 -2.188 2.090; H 0.417 -3.660 1.319; H 0.918 -3.732 -0.895; H 2.101 -2.436 -0.990; H 0.636 -1.189 -2.585; H -0.588 -2.458 -2.446; H 0.996 -2.805 -3.165"}}, {"species": "SnH2(NEt2)", "name": "(diethylamido)dihydridotin", "formula": "C4H12NSn", "spin": "doublet", "⟨S²⟩_in_ωB97M-V": 0.757, "starts_relaxed": {"by the learned potential": 32, "by DFT, until clearly higher": 3}, "in_PBE0-D3(BJ)": {"bonds_to_the_centre": [{"ligand": "H", "count": 2, "distances_Å": {"Sn–H": 1.736}, "bond_order": 0.94, "relaxed_force_constant_N_per_m": 191, "ligand's_intrinsic_charge_e": -0.14}, {"ligand": "NEt2", "count": 1, "distances_Å": {"Sn–N": 2.057}, "bond_order": 1.0, "relaxed_force_constant_N_per_m": 228, "ligand's_intrinsic_charge_e": -0.2}], "angles_degrees": {"H–Sn–H": [107], "H–Sn–N": [99, 106]}, "centre's_charge_e": {"intrinsic": 0.48, "Bader": 1.12}, "centre's_intrinsic_spin_population": 0.58, "dipole_moment_D": 1.57, "highest_filled_level_eV": -5.41, "orbital_gap_eV": 2.66, "zero_point_energy_kJ_per_mol": 395.5, "entropy_at_298_K_J_per_mol_K": 409, "strongest_harmonic_infrared_bands_[cm⁻¹,km/mol]": [[684, 139], [1791, 200], [1826, 282], [2975, 71], [2993, 101]], "atoms_Å": "Sn 0.000 0.000 0.000; H -0.058 0.034 -1.735; H 0.926 1.373 0.515; C -3.453 -1.513 -0.020; C -2.970 -0.132 -0.444; N -1.961 0.469 0.405; C -2.442 0.804 1.726; C -1.448 1.592 2.549; H -2.619 -2.218 0.010; H -3.920 -1.498 0.966; H -4.192 -1.890 -0.730; H -2.573 -0.186 -1.461; H -3.828 0.553 -0.483; H -3.359 1.398 1.600; H -2.743 -0.091 2.290; H -1.130 2.494 2.024; H -0.557 1.001 2.777; H -1.896 1.885 3.500"}}, {"species": "H", "name": "hydrogen atom", "formula": "H", "smiles": "[H]", "spin": "doublet", "⟨S²⟩_in_ωB97M-V": 0.75}], "run_times": ["search over shapes, conformers and spins, with the learned potential OrbMol-v2, 2 runs (18 to 19 atoms): 117 to 155 s each on 4 vCPUs (AMD EPYC).", "PBE0-D3(BJ) relaxations and vibrations, in the DFT code, 2 runs (18 to 19 atoms): 330 to 483 s each on 8 vCPUs (AMD EPYC).", "single points in four functionals, with PBE0's charges and bond orders, in the DFT code, 2 runs (18 to 19 atoms): 107 to 118 s each on 8 vCPUs (AMD EPYC).", "PBE0-D3(BJ) relaxations and vibrations, in the DFT code (1 atoms): 4 s on 4 vCPUs (Intel Xeon).", "single points in four functionals, with PBE0's charges and bond orders, in the DFT code (1 atoms): 7 s on 4 vCPUs (Intel Xeon).", "PBE0 single points without and with spin–orbit coupling, in the DFT code (19 atoms): 17 s on 8 vCPUs (AMD EPYC).", "CCSD(T) in a triple-zeta basis, and MP2 in a quadruple-zeta one, in the DFT code (19 atoms): 317 s on 16 vCPUs (AMD EPYC).", "PBE0 single points without and with spin–orbit coupling, in the DFT code, 2 runs (1 to 18 atoms): 3 to 110 s each on 4 vCPUs (AMD EPYC).", "CCSD(T) in a triple-zeta basis, and MP2 in a quadruple-zeta one, in the DFT code, in which at least one calculation stopped for want of memory (18 atoms): 164 s on 16 vCPUs (AMD EPYC).", "CCSD(T) in a triple-zeta basis, and MP2 in a quadruple-zeta one, in the DFT code (18 atoms): 610 s on 32 vCPUs (AMD EPYC).", "CCSD(T) in a triple-zeta basis, and MP2 in a quadruple-zeta one, in the DFT code (1 atoms): 2 s on 4 vCPUs (AMD EPYC).", "PBE0-D3(BJ) single points of the two unrelaxed fragments, in the DFT code (18 atoms): 13 s on 4 vCPUs (AMD EPYC)."]}